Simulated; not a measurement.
{"formula": "Rb3NaHg2H8", "space_group": "P-3m1", "property": "orbital make-up of the electronic states", "method": {"name": "r²SCAN, with Löwdin's projections of the states", "program": "our DFT code", "known_error": "In our tests on 61 crystals, our DFT code and VASP agreed within 0.05 eV on a centre and 1 point on a share nine times in ten, but another choice of orbitals often changes a share by 10 to 60% of itself, and typically moves a centre by 0.1 eV, or by 0.3 for an early metal's d and 0.7 for a metal's p."}, "notes": ["Our DFT code projects the states on free atoms' orbitals, made orthogonal by Löwdin's method, and our own script averages over energy, so counts and shares are approximate.", "A shell's centre is the mean energy of the middle 80% of its filled states, over all its element's atoms, and its marks are the means around their 10% and 90% points. Its count includes its share of the bonds, so a formally empty shell has one too.", "Energies are from the valence-band top, and states are counted down to −12 eV, or −17 for Rb 4p and Hg 5d. A shell may have gaps between its marks, so its centre is a mean and needn't be a level. Weight in a distant band can pull a mark far out, and the centre too.", "The shares of the highest filled and the lowest empty state are means over any states that are degenerate with them. Those within 0.3 eV can differ, since a flatter band nearby can outweigh that state.", "These states are calculated without spin–orbit coupling, which would split Hg 5d and Rb 4p.", "The remaining notes are on the crystal's structure and ground state.", "The gap in r²SCAN is typically 20 to 30% too narrow, by our tests."], "caution": "Some of these results are doubtful; see the notes after them.", "values": {"filled_shells": {"Rb 4p": {"electrons_per_atom": 6.0, "centre_eV": -10.16, "lower_mark_eV": -10.4, "upper_mark_eV": -10.0}, "Hg 5d": {"electrons_per_atom": 9.9, "centre_eV": -5.73, "lower_mark_eV": -6.2, "upper_mark_eV": -3.9}, "H 1s": {"electrons_per_atom": 1.5, "centre_eV": -1.69, "lower_mark_eV": -5.9, "upper_mark_eV": -0.2}}, "shares_within_0.3_eV_of_the_valence_band_top_percent": {"H 1s": 80, "Hg 5d": 11, "the rest": 9}, "shares_within_0.3_eV_of_the_conduction_band_bottom_percent": {"H 1s": 14, "the rest": 85}, "shares_of_the_highest_filled_state_percent": {"H 1s": 81, "Hg 5d": 12, "the rest": 7}, "shares_of_the_lowest_empty_state_percent": {"H 1s": 7, "the rest": 93}}, "structure": {"cell": {"a": 6.128, "c": 8.129}, "sites": [["Rb", "1a", 0, 0, 0], ["Rb", "2d", "1/3", "2/3", 0.3257], ["Na", "1b", 0, 0, 0.5], ["Hg", "2d", "1/3", "2/3", 0.7676], ["H", "2d", "1/3", "2/3", 0.9803], ["H", "6i", 0.1763, 0.8237, 0.6741]], "relaxed_in": "r²SCAN", "starting_structure": "a calculated one from the Alexandria database"}, "ground_state": {"method": "r²SCAN", "program": "our DFT code", "energy_above_hull_meV_per_atom": 25, "magnetic_order": "none"}, "notes_on_the_results": {"notes": ["The highest energy at which Rb 4p holds most of the states is −10.00 eV, and the next band begins 3.75 eV above that.", "The rest of the states lies in shells that aren't named, such as most elements' outer s, or in no orbital, as between the atoms. At the conduction-band bottom it is so large that the named shells are a poor description. Most metals' empty p shells aren't projected on, so their neighbours' counts and shares take in part of that weight."]}, "run_times": {"this_property": ["Our DFT code, r²SCAN single point with density of states (14 atoms, 75 k-points, 847-point k-mesh for the density of states): 14 s on 16 vCPUs (Intel Xeon)."]}}